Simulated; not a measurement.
{"formula": "EuNiAl4Si2", "space_group": "P4/mmm", "property": "plasma frequency and Fermi velocity", "method": {"name": "r²SCAN", "program": "The DFT code and BoltzTraP2 26.3.1", "known_error": "In our tests on 28 metals, its plasma frequencies missed the measured ones by 13% in the median and were mostly too high, most of all in the magnets Fe and FeSn, at 1.7 and 2.6 times the measured."}, "notes": ["BoltzTraP2 interpolated the bands from 918 irreducible k-points. The sums over the Fermi surface are at 300 K, without spin–orbit coupling. The plasma frequency is Drude's, unscreened. All electrons are taken to have one mean free path λ, which isn't calculated. Correlations that make electrons heavier are left out.", "These are the figures of the magnetic order that is given, and can change much with that order.", "The remaining notes are on the crystal's structure and ground state.", "r²SCAN puts Eu's filled 4f levels too high, which narrows the gap of a compound of divalent Eu or closes it, and its volume can be 5% too small.", "r²SCAN can choose the wrong magnetic order in a metal."], "structure": {"cell": {"a": 4.131, "c": 8.046}, "sites": [["Eu", "1a", 0, 0, 0], ["Ni", "1b", 0, 0, 0.5], ["Al", "4i", 0, 0.5, 0.3369], ["Si", "2h", 0.5, 0.5, 0.1459]], "relaxed_in": "r²SCAN", "starting_structure": "a calculated one, made by putting other elements into a structure from the Materials Project or the Crystallography Open Database and relaxing it with the learned potential PET-OMat"}, "values": {"plasma_frequency_eV": 3.46, "rms_fermi_velocity_1e5_m_per_s": 5.68, "resistivity_times_mean_free_path_1e-16_ohm_m2": 25.2, "lowest_plasma_frequency_eV": 3.05, "highest_plasma_frequency_eV": 3.65, "resistivity_times_mean_free_path_along_best_axis_1e-16_ohm_m2": 23.3, "resistivity_times_mean_free_path_along_worst_axis_1e-16_ohm_m2": 30.1, "spin_polarisation_of_current_percent": 6}, "ground_state": {"method": "r²SCAN", "program": "dft", "energy_above_hull_meV_per_atom": 0, "magnetic_order": "ferromagnetic"}, "notes_on_the_results": {"notes": ["The plasma frequency is 3.65 eV in the ab plane and 3.05 along c, with a root mean square of 3.46.", "The resistivity times λ is 23.3 × 10⁻¹⁶ Ω m² in the ab plane and 30.1 along c, with a harmonic mean of 25.2.", "The mean plasma frequency is 2.52 eV for the majority spin and 2.38 eV for the minority spin, which add in squares. In these sums the two spins have 0.15 and 0.09 states per eV and atom, with root-mean-square velocities of 5.22 and 6.37 × 10⁵ m/s. With one relaxation time, the current's spin polarisation is 6%, in favour of the majority spin."]}, "run_times": {"this_property": ["r²SCAN single point with band energies, 8 runs (8 atoms, 648 k-points, spin-polarised): from 14 s (bands at 147 k-points) to 54 s (bands at 320 k-points) on 16 vCPUs (Intel Xeon), summing to 4.3 min.", "BoltzTraP2, band interpolation and Boltzmann transport, 4 runs (8 atoms, 11 bands): from 9 s (354 irreducible k-points) to 20 s (918 irreducible k-points) on 4 vCPUs (AMD EPYC), summing to 51 s.", "Together these used 72 vCPU-minutes."]}}